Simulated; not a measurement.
{"formula": "Sr3Ir2In2", "space_group": "Pbcm", "property": "Mössbauer parameters", "of": {"nucleus": "193Ir"}, "method": {"name": "r²SCAN", "program": "dft", "known_error": "These runs use's own PAW data, which differ from the ground state's."}, "notes": ["Spin–orbit coupling is left out, which can move the gradients at and beside Ir and In. In our tests it moved some heavy elements' by next to nothing, and Bi's in Bi₂Se₃ by over half.", "Where the asymmetry is near 1, the signs and Vzz's axis say little."], "values": {"sites": {"Ir": {"isomer_shift_mm_per_s": 0.67, "quadrupole_splitting_mm_per_s": 3.61, "Vzz_1e21_V_per_m2": 20.4, "asymmetry": 0.97, "Vzz_axis": "at 87° to its shortest bond (to In)"}}}, "structure": {"cell": {"a": 6.189, "b": 8.397, "c": 14.712}, "sites": [["Sr", "4d", 0.1231, 0.2509, 0.25], ["Sr", "8e", 0.3508, 0.6011, 0.0924], ["Ir", "8e", 0.1416, 0.5302, 0.5929], ["In", "4c", 0.1089, 0.25, 0], ["In", "4d", 0.3485, 0.9054, 0.25]], "relaxed_in": "r²SCAN", "starting_structure": "a calculated one from the Alexandria database"}, "ground_state": {"method": "r²SCAN", "program": "dft", "energy_above_hull_meV_per_atom": 44, "magnetic_order": "none"}, "notes_on_the_results": {"notes": ["The parameters are for atoms at rest. Velocities are for the γ ray of 73 keV. The splitting has the sign of eQVzz, for the ground level's tabulated quadrupole moment Q of +751 mb (Stone, IAEA, INDC(NDS)-0833, 2021).", "By Löwdin's projections in the DFT code, Ir's d orbitals hold 8.28 electrons, and dxy + dx²−y² − (dxz + dyz)/2 − dz² is −0.17, with z along the axis of Vzz. These counts move charge from anions to cations, so they compare only between sites with like neighbours, and to about 0.03 electron. A positive imbalance makes Vzz more positive, but uneven p orbitals, which aren't counted, often outweigh it.", "The isomer shift is against Ir metal, from the density at the nucleus by a straight line that is fitted to the measured shifts of 7 sites. So few sites make the known error itself unsure, and five of them are complex ions, which we calculated in salts of our own choice."]}, "run_times": {"this_property": ["r²SCAN single point with electric field gradients (28 atoms, 126 k-points): 3.0 min on 4 vCPUs (Intel Xeon).", "r²SCAN single point with electric field gradients on a coarser k-mesh as a check (28 atoms, 105 k-points): 71 s on 4 vCPUs (Intel Xeon).", "r²SCAN single point (28 atoms, 120 k-points): 60 s on 16 vCPUs (Intel Xeon).", "Together these used 33 vCPU-minutes."]}}